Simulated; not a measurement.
{"formula": "RbCeCoO4", "space_group": "P2_1/m", "property": "altermagnetism and spin splitting", "method": {"name": "r²SCAN+U (U = 1 eV on Ce and 2.3 eV on Co)", "program": "dft", "known_error": "Its classing of a given order agreed with a second analysis for all 137 antiferromagnets in our tests, so it is as sure as the calculated order and structure."}, "notes": ["In the calculated order, spins are opposed in half of the Co–Co pairs at 4.68 Å and in half at 5.24 Å. The real crystal's pattern can be another.", "The remaining notes are on the crystal's structure and ground state.", "In our tests on oxides, the gap in r²SCAN with a U missed measured ones by 0.5 eV on average, and was about as often too wide as too narrow.", "r²SCAN+U can choose the wrong magnetic order, or give one to a crystal that really has none."], "structure": {"cell": {"a": 5.619, "b": 5.739, "c": 7.55, "beta": 103.87}, "sites": [["Rb", "2e", 0.1472, 0.25, 0.098], ["Ce", "2e", 0.8018, 0.25, 0.5285], ["Co", "2e", 0.3691, 0.25, 0.7023], ["O", "2e", 0.41, 0.25, 0.455], ["O", "2e", 0.6878, 0.25, 0.8033], ["O", "4f", 0.135, 0.013, 0.682]], "relaxed_in": "r²SCAN+U (U = 1 eV on Ce and 2.3 eV on Co)", "starting_structure": "a calculated one from the Alexandria database"}, "values": {"is_altermagnet": false, "largest_spin_moment_within_a_sphere_μB": 2.69}, "ground_state": {"method": "r²SCAN+U", "program": "dft", "energy_above_hull_meV_per_atom": 134, "magnetic_order": "antiferromagnetic"}, "notes_on_the_results": {"notes": ["It isn't an altermagnet, since a translation takes one spin's atoms to the other's, which makes the two spins' bands the same at every k-point. None of the orders that were searched is one."]}}